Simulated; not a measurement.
{"formula": "Sr2Ir4Ga3Ge", "space_group": "P-4m2", "property": "Mössbauer parameters", "of": {"nucleus": "193Ir"}, "method": {"name": "r²SCAN", "program": "dft", "known_error": "These runs use's own PAW data, which differ from the ground state's."}, "notes": ["Spin–orbit coupling is left out, which can move the gradients at and beside Ir. In our tests it moved some heavy elements' by next to nothing, and Bi's in Bi₂Se₃ by over half."], "structure": {"cell": {"a": 4.353, "c": 10.053}, "sites": [["Sr", "2g", 0, 0.5, 0.2403], ["Ir", "1a", 0, 0, 0], ["Ir", "1b", 0.5, 0.5, 0], ["Ir", "2g", 0, 0.5, 0.6217], ["Ga", "1c", 0.5, 0.5, 0.5], ["Ga", "2g", 0, 0.5, 0.8769], ["Ge", "1d", 0, 0, 0.5]], "relaxed_in": "r²SCAN", "starting_structure": "a calculated one from the Alexandria database"}, "values": {"sites": {"Ir1": {"isomer_shift_mm_per_s": -0.19, "quadrupole_splitting_mm_per_s": 3.86, "Vzz_1e21_V_per_m2": 25.0, "asymmetry": 0, "Vzz_axis": "along c"}, "Ir2": {"isomer_shift_mm_per_s": -0.17, "quadrupole_splitting_mm_per_s": 3.86, "Vzz_1e21_V_per_m2": 25.0, "asymmetry": 0, "Vzz_axis": "along c"}, "Ir3": {"isomer_shift_mm_per_s": 1.07, "quadrupole_splitting_mm_per_s": -1.19, "Vzz_1e21_V_per_m2": -7.33, "asymmetry": 0.59, "Vzz_axis": "along c (towards a neighbouring Ga)"}}, "mean_isomer_shift_mm_per_s": 0.44}, "ground_state": {"method": "r²SCAN", "program": "dft", "energy_above_hull_meV_per_atom": 65, "magnetic_order": "none"}, "notes_on_the_results": {"notes": ["The parameters are for atoms at rest. Velocities are for the γ ray of 73 keV. The splitting has the sign of eQVzz, for the ground level's tabulated quadrupole moment Q of +751 mb (Stone, IAEA, INDC(NDS)-0833, 2021). A site's number counts its element's sites in the structure's order.", "By Löwdin's projections in the DFT code, Ir1's d orbitals hold 8.16 electrons, and dxy + dx²−y² − (dxz + dyz)/2 − dz² is −0.21, with z along the axis of Vzz; Ir2's d orbitals hold 8.15 electrons, and dxy + dx²−y² − (dxz + dyz)/2 − dz² is −0.21, with z along the axis of Vzz; Ir3's d orbitals hold 8.19 electrons, and dxy + dx²−y² − (dxz + dyz)/2 − dz² is −0.04, with z along the axis of Vzz. These counts move charge from anions to cations, so they compare only between sites with like neighbours, and to about 0.03 electron. A positive imbalance makes Vzz more positive, but uneven p orbitals, which aren't counted, often outweigh it.", "The isomer shift is against Ir metal, from the density at the nucleus by a straight line that is fitted to the measured shifts of 7 sites. So few sites make the known error itself unsure, and five of them are complex ions, which we calculated in salts of our own choice."]}, "run_times": {"this_property": ["r²SCAN single point with electric field gradients (10 atoms, 2,028 k-points): 2.9 min on 4 vCPUs (Intel Xeon).", "r²SCAN single point with electric field gradients on a coarser k-mesh as a check (10 atoms, 968 k-points): 1.8 min on 4 vCPUs (Intel Xeon).", "r²SCAN single point (10 atoms, 486 k-points): 54 s on 4 vCPUs (AMD EPYC).", "Together these used 23 vCPU-minutes."]}}